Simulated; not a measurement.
{"formula": "Sc9Hf2Zr", "space_group": "P4/mmm", "property": "magnetic ground state among collinear orders", "method": {"name": "r²SCAN", "program": "dft", "known_error": "On metals with no moment on V to Ni or in an f shell in our tests, it told rightly whether a magnet has a net moment or is an antiferromagnet in 4 of 7, gave moments to 7 of 18 that have no magnetic order, and made weak magnets' moments several times too large. Its competing phases and elements may have used any of our builds. Put on one zero, their energies agreed within 0.13 meV per atom in nine of ten, but about one magnetic run in fifty ended in another state."}, "notes": ["The moments are spins alone, and a site's is that within a sphere whose radius is about 0.4 of its atom's shortest bond.", "A label such as Sc2 counts that element's sites, in the structure's order.", "The values with spin–orbit coupling rest on a further run, with no atom moved and the spins started along c. All the others leave it out.", "r²SCAN can give a metal moments that are too large, or that the real one lacks, and can choose the wrong order."], "caution": "Some of these results are doubtful; see the notes after them.", "structure": {"cell": {"a": 4.683, "c": 13.19}, "sites": [["Sc", "1a", 0, 0, 0], ["Sc", "2e", 0, 0.5, 0.5], ["Sc", "2g", 0, 0, 0.3334], ["Sc", "4i", 0, 0.5, 0.1682], ["Hf", "2h", 0.5, 0.5, 0.3336], ["Zr", "1c", 0.5, 0.5, 0]], "relaxed_in": "r²SCAN", "starting_structure": "a calculated one from the Alexandria database"}, "values": {"magnetic_order": "ferrimagnetic", "kind_of_order_is_decided_in_this_method": false, "net_moment_μB_per_formula_unit": 0.05, "magnetisation_T": 0.002, "site_moments_μB": {"Sc2": -0.54, "Sc4": [0.53, 0.01], "Zr": 0.04}, "spin_polarisation_at_fermi_level_percent": -3, "with_spin_orbit": {"sizes_of_spin_moments_μB": {"Sc": {"from": 0.01, "to": 0.5}}, "net_spin_moment_μB_per_formula_unit": 0.09}, "without_it_on_the_same_k_points": {"sizes_of_spin_moments_μB": {"Sc": {"from": 0.01, "to": 0.53}}, "net_spin_moment_μB_per_formula_unit": 0.08}, "list_of_orders": [{"order": "the ground state's order (spins opposed in none of the Sc2–Sc2 pairs at 3.28 Å and all of the Sc2–Sc4 pairs at 4.43 Å)", "energy_meV_per_magnetic_atom": -4.0}, {"order": "spins opposed in all of the Sc4–Sc4 pairs at 4.55 Å", "energy_meV_per_magnetic_atom": -3.6}, {"order": "parallel spins (0.6 μB on Zr)", "energy_meV_per_magnetic_atom": -2.0}, {"order": "spins opposed in none of the Sc4–Zr pairs at 3.25 Å, none of the Sc2–Sc2 pairs at 3.28 Å, all of the Sc2–Sc4 pairs at 4.43 Å, none of the Sc4–Sc4 pairs at 4.55 Å and all of the Sc2–Zr pairs at 7.10 Å (0.4 μB on Zr)", "energy_meV_per_magnetic_atom": 0}]}, "ground_state": {"method": "r²SCAN", "program": "dft", "energy_above_hull_meV_per_atom": 113}, "notes_on_the_results": {"notes": ["Another order lies about as low in the rougher runs, and the net moment is small, so the kind of order isn't decided.", "By their coarse meshes of k-points, the list's energies can be several meV off.", "The polarisation is averaged over about 0.1 eV, and is negative since it favours the minority spin.", "Spins are parallel out to 3.31 Å, and opposed in all of the Sc2–Sc4 pairs at 4.38 Å and in none of the Sc2–Sc2 pairs at 4.68 Å.", "This is the lowest state found from 30 collinear starts. The list's distances and energies, per magnetic atom, are from rougher runs with fewer k-points, on the structure relaxed from parallel spins. With the two compared states relaxed and with the full k-points, this state lies 6.6 meV per magnetic atom below parallel spins. The list leaves out further states, from +12.9 up. The atoms that count as magnetic here are 4/9 of the Sc.", "In its magnetic order, a distortion shifts atoms by up to 0.02 Å, which is averaged out in the structure that is given."]}}